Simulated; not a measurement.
{"formula": "ZnSe", "space_group": "R3m", "property": "lattice thermal conductivity", "of": {"temperature_K": 600}, "method": {"name": "the phonons' Boltzmann equation with three-phonon, four-phonon and isotope scattering, and wave-like tunnelling between branches, on forces from r²SCAN", "program": "The DFT code, phono3py 4.13 and FourPhonon 1.3, with our own scripts for the force constants", "known_error": "In our tests near 300 K, some in PBEsol, crystals that were too anharmonic for this method or had imaginary modes came out at 0.3 to 4 times the measured value."}, "notes": ["An element's sites are numbered in the order in which the structure lists them.", "Wavevectors q are in the reciprocal axes of the conventional cell.", "The remaining notes are on the crystal's structure and ground state.", "The gap in r²SCAN is typically 20 to 30% too narrow, by our tests."], "caution": "Some of these results are doubtful; see the notes after them.", "structure": {"cell": {"a": 4.001, "c": 49.239}, "sites": [["Zn", "3a", 0, 0, 0], ["Zn", "3a", 0, 0, 0.1334], ["Zn", "3a", 0, 0, 0.2668], ["Zn", "3a", 0, 0, 0.4001], ["Zn", "3a", 0, 0, 0.5335], ["Se", "3a", 0, 0, 0.0499], ["Se", "3a", 0, 0, 0.1833], ["Se", "3a", 0, 0, 0.3166], ["Se", "3a", 0, 0, 0.45], ["Se", "3a", 0, 0, 0.5834]], "relaxed_in": "r²SCAN", "starting_structure": "a calculated one from the Alexandria database"}, "values": {"conductivity_W_per_m_K": null}, "ground_state": {"method": "r²SCAN", "program": "dft", "energy_above_hull_meV_per_atom": 0, "magnetic_order": "none"}, "notes_on_the_results": {"notes": ["The conductivity isn't settled, since in displacements as large as thermal motion's at 600 K the cubic forces are 30.5% of the harmonic ones, and we trust force constants of the lattice at rest only up to 30%. Its phonons' widths are on average 2.5% of their frequencies. The fitted force constants give no imaginary phonon.", "The solution itself came to 6.63 W/(m K), as a mean over directions. That and the figures below may be far off, and count as no values. In our tests, crystals that were too anharmonic mostly came out at 0.4 to 0.9 times their measured conductivities, but CuI at 4 times. The force constants were fitted to the forces in 142 randomly displaced supercells, with Born charges found by perturbation theory with r²SCAN.", "By direction, the solution came to 6.71 W/(m K) in the plane of a and b, and 6.48 along c.", "The heat capacity is 1.80 MJ/(m³ K). In displacements as large as classical thermal motion's, the cubic forces are 30% of the harmonic ones. The strongest bonds set that figure, which says little of a loosely held atom. Over all the modes, most of which carry little heat, the phonons' widths are on average 2.5% of their frequencies, and would be 1.2% without four-phonon scattering. Four-phonon collisions make 27% of the scattering of those that carry the heat.", "Half of the heat is carried by phonons below 45 cm⁻¹, and nine tenths below 101, in a spectrum that reaches 248. Half is carried by free paths of over 48 nm, in modes that hold 1.3% of the heat capacity. Half is carried by phonons that are faster than 2.2 km/s, and half by those that live longer than 20 ps. These medians follow whichever modes still carry the heat, so more scattering can raise them.", "By frequency, in steps of 20 cm⁻¹ from zero, the shares of the heat are 9, 36, 19, 16, 8, 5 and 2%, with 4% above 140. By branch, counted from the lowest at each wavevector, the first 6 carry 18, 17, 14, 6, 11 and 3%, and the other 24 together 31%.", "These are the 8 modes with the largest shares of the heat on this mesh of 867 wavevectors, each with its number of equivalent wavevectors, its frequency, speed and lifetime, and their joint share: branch 3 at q = (1/17, 0, 0), ×6, 26 cm⁻¹, 4.5 km/s, 110 ps, 6.8%; branch 1 at q = (1/17, 0, 0), ×6, 12 cm⁻¹, 2.2 km/s, 200 ps, 3.0%; branch 5 at q = (0, 1/17, 1), ×6, 38 cm⁻¹, 4.3 km/s, 43 ps, 2.6%; branch 5 at q = (1/17, 0, 1), ×6, 39 cm⁻¹, 4.3 km/s, 39 ps, 2.4%; branch 2 at q = (1/17, 0, 0), ×6, 13 cm⁻¹, 2.2 km/s, 150 ps, 2.4%; branch 5 at q = (0, 0, 1), a wave that triples the cell, ×2, 33 cm⁻¹, 4.8 km/s, 53 ps, 1.9%; branch 2 at q = (1/17, 1/17, 1), ×12, 29 cm⁻¹, 2.5 km/s, 56 ps, 1.8%; branch 1 at q = (1/17, 1/17, 1), ×12, 27 cm⁻¹, 2.3 km/s, 62 ps, 1.7%. The modes nearest Γ also stand for the longer waves that the mesh misses, so their shares, and those of the lowest frequencies, depend on the mesh. The four-phonon rates are sampled at random, so the lifetime and share of a mode that is scattered mostly that way can be far off.", "It would be 43% higher without four-phonon scattering, 2% higher with one isotope of each element, and 2% lower by relaxation times, which treat every collision as resisting the flow. Tunnelling between modes gives 4% of it, or 0.29 W/(m K), which is left out of the shares of the heat above. Our own correction for the longest sound waves, which phono3py's mesh samples poorly, gives 11% of the conductivity. In grains of 100 nm, whose walls scatter every phonon, it is 4.02 W/(m K), or 61% as much. That includes 0.28 W/(m K) of tunnelling, which was calculated again with the walls' scattering added to the modes' widths. Of the heat in those grains, tunnelling aside, half is carried below 63 cm⁻¹ and nine tenths below 118, and the lowest three branches carry 36%. With tunnelling, the conductivity within such a grain is 4.12 W/(m K) along a, 4.12 along b and 3.82 along c. Tunnelling isn't calculated again for the mean values without four-phonon scattering and with one isotope of each element, but is held at 0.29 W/(m K).", "By the fitted force constants, the lowest optical mode at Γ is 38 cm⁻¹, moving the atoms mostly perpendicular to c, with 53% of its kinetic energy on Se (20% on Se4 and 17% on Se3) and 47% on Zn (18% on Zn2 and 15% on Zn1); and the lowest mode of the waves that double the cell, at q = (0, 0, 3/2), is 21 cm⁻¹, moving the atoms mostly perpendicular to c, with 54% of its kinetic energy on Se (22% on Se4 and 14% on Se1) and 46% on Zn (18% on Zn2 and 13% on Zn4). Under 40 cm⁻¹ the fit can be off by tens of cm⁻¹, and can hide a weak instability. A mode can be low because its atoms are heavy, so these shares needn't show which atom is held most loosely.", "A separate calculation of its harmonic spectrum, by frozen waves, found no imaginary mode at its own wavevectors."]}, "run_times": {"this_property": ["Drawing of randomly displaced supercells: 1 s on 4 vCPUs (Intel Xeon).", "r²SCAN single point, 114 runs: from 26 s (30 atoms, 9 k-points) to 47 s (50 atoms, 4 k-points) on 4 vCPUs (Intel Xeon), summing to 71 min.", "r²SCAN single point, 32 runs: from 6 s (50 atoms, 6 k-points) to 49 s (50 atoms, 24 k-points) on 16 vCPUs, summing to 10 min.", "r²SCAN DFPT permittivity and Born charges with their ground state (10 atoms, 100 k-points, further k-points of its own for the field's response): 45 s on 16 vCPUs (Intel Xeon).", "phono3py and FourPhonon, phonon Boltzmann transport with three-phonon scattering and randomly sampled four-phonon processes, after a fit of force constants to given forces (10 atoms, 867 three-phonon q-points): 3.6 min on 16 vCPUs (AMD EPYC).", "Together these used 8.6 vCPU-hours."]}}